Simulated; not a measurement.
{"formula": "CsUV3O11", "space_group": "P2_1/c", "property": "spin–orbit splittings at the band edges", "method": {"name": "r²SCAN with spin–orbit coupling", "program": "dft", "known_error": "In our tests on 11 semiconductors with no atom heavier than tellurium, r²SCAN's split-off energies were typically 5% under the measured ones (in Carrier and Wei, arXiv:cond-mat/0403409), while its gaps are usually too narrow, and its spin splittings have had only one test against measurement (Sakano et al., arXiv:1205.3005)."}, "notes": ["The bands, and so the gap, were made self-consistent with spin–orbit coupling, with no atom moved.", "The crystal has an inversion, which with time reversal keeps every level twofold, so no band's spins are split.", "Coordinates of k are in the reciprocal axes of the conventional cell.", "The remaining notes are on the crystal's structure and ground state.", "Where empty 5f levels set the gap, that in r²SCAN+rVV10 can be far narrower than a hybrid functional's, and we haven't tested it against measurement.", "With spin–orbit coupling a gap in r²SCAN+rVV10 is usually too narrow, so it needn't be nearer the real one than the gap without."], "caution": "The crystal's structure or ground state is in some doubt; see the notes after the results.", "structure": {"cell": {"a": 12.035, "b": 6.799, "c": 11.868, "beta": 108.23}, "sites": [["Cs", "4e", 0.0562, 0.2348, 0.3781], ["U", "4e", 0.3198, 0.5013, 0.193], ["V", "4e", 0.2716, 0.7494, 0.9276], ["V", "4e", 0.274, 0.0042, 0.1786], ["V", "4e", 0.3646, 0.249, 0.9569], ["O", "4e", 0.1312, 0.7448, 0.8822], ["O", "4e", 0.134, 0.0199, 0.1351], ["O", "4e", 0.1625, 0.0092, 0.6418], ["O", "4e", 0.3074, 0.6913, 0.5867], ["O", "4e", 0.3088, 0.6918, 0.7914], ["O", "4e", 0.3075, 0.0049, 0.8969], ["O", "4e", 0.3119, 0.0041, 0.4826], ["O", "4e", 0.3175, 0.1909, 0.0879], ["O", "4e", 0.3201, 0.1905, 0.2971], ["O", "4e", 0.475, 0.5033, 0.2429], ["O", "4e", 0.5031, 0.2451, 0.0014]], "relaxed_in": "r²SCAN+rVV10", "starting_structure": "a measured one from the Crystallography Open Database"}, "values": {"r²SCAN_gap_without_the_coupling_eV": 2.23, "r²SCAN_gap_with_the_coupling_eV": 2.09, "valence_top_at": "zone-boundary point k = (0.5, 0, 0)", "conduction_bottom_at": "zone-boundary point k = (0.5, 0, 0)", "valence_spin_splitting_meV": 0, "valence_spin_splitting_coefficient_α_eV_Å": 0, "conduction_spin_splitting_meV": 0, "conduction_spin_splitting_coefficient_α_eV_Å": 0}, "ground_state": {"method": "r²SCAN+rVV10", "program": "dft", "energy_above_hull_meV_per_atom": 0, "magnetic_order": "none"}, "notes_on_the_results": {"notes": ["Without the coupling, neither edge is a threefold level that lies clear of the other bands, so no split-off energy is given.", "The remaining notes are on the crystal's structure and ground state.", "The ground state's band edges weren't searched for again with spin–orbit coupling, so its gap with that may be too wide."]}, "run_times": {"this_property": ["r²SCAN single point, 2 runs (64 atoms): 14 s (12 k-points) and 43 s (48 k-points) on 16 vCPUs.", "r²SCAN single point with band energies, 2 runs (64 atoms, 12 k-points): 22 s (bands at 19 k-points) and 49 s (bands at 57 k-points) on 16 vCPUs (AMD EPYC).", "r²SCAN+SOC single point with band energies (64 atoms, 12 k-points, with a search for the band edges over many further k-points): 65 s on 16 vCPUs (AMD EPYC).", "Together these used 51 vCPU-minutes."]}}